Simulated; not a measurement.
{"formula": "BaIr2Si9", "space_group": "C2/c", "property": "surface energy and band edges", "of": {"face": "(0 0 1)", "termination": "Si, with 2 Si at 0.85 Å beneath it as cut"}, "method": {"name": "r²SCAN on a slab, with HSE06 for the band edges that are marked so", "program": "dft", "known_error": "In our tests on ten faces, ionisation energies were on average 0.4 eV off in HSE06 and 0.8 in r²SCAN, and up to 1.1 and 1.7 too low (MgO), and seven faces' affinities 0.3 and 0.4 eV off on average, and up to 0.9 and 1.2; the surface energy is untested."}, "notes": ["The band edges are the crystal's own, and leave out the face's states in the gap.", "The cut isn't flat, but goes round some atoms.", "The slab is bare and stoichiometric. A learned potential (PET-OMat) chose its cut and starting positions, from which r²SCAN relaxed it, with its middle held. A reconstruction may have been missed.", "The values leave out spin–orbit coupling.", "The remaining notes are on the crystal's structure and ground state.", "In an intermetallic compound, boride, carbide or silicide of a transition metal, the gap in r²SCAN can be too wide as well as too narrow."], "structure": {"cell": {"a": 6.244, "b": 21.378, "c": 6.245, "beta": 90.34}, "sites": [["Ba", "4e", 0, 0.1867, 0.25], ["Ir", "4e", 0, 0.5691, 0.25], ["Ir", "4e", 0, 0.932, 0.25], ["Si", "4e", 0, 0.7504, 0.25], ["Si", "8f", 0.0012, 0.3397, 0.9768], ["Si", "8f", 0.1278, 0.045, 0.1135], ["Si", "8f", 0.1288, 0.4556, 0.3873], ["Si", "8f", 0.2272, 0.1593, 0.7505]], "relaxed_in": "r²SCAN", "starting_structure": "a guess, made by putting other elements into another crystal's structure, and relaxing or resizing it with learned potentials", "slab": {"atoms": 72, "thickness_A": 18.7, "surface_cell": {"a": 6.24, "b": 11.14, "gamma": 106.3}}}, "values": {"surface_energy_J_per_m2": 1.36, "ionisation_energy_eV": 4.33, "electron_affinity_eV": 3.91, "ionisation_energy_hse06_eV": 4.43, "electron_affinity_hse06_eV": 3.77, "gap_at_face_eV": 0.23, "empty_surface_states_below_conduction_bottom_eV": 0.2, "tensile_surface_stress_averaged_over_directions_N_per_m": 0.3, "outer_atoms_move_out_from_slab_middle_A": {"Si": -0.3}}, "ground_state": {"method": "r²SCAN", "program": "dft", "energy_above_hull_meV_per_atom": 0, "magnetic_order": "none"}, "notes_on_the_results": {"notes": ["The band edges in HSE06 rest on its gap for the crystal, of 0.66 eV. In our tests on eight semiconductors of Ru or Ir, HSE06's gaps were 0.3 eV wider than measured on average, and r²SCAN's were the nearer in six.", "The cut breaks 15.0 Ba–Si (3.40 to 3.48 Å), 9.0 Ir–Si (2.41 to 2.47 Å) and 3.0 Si–Si (2.39 Å) bonds per nm², besides 3.0 Si–Si (2.83 Å) contacts, for the two new faces together.", "Another cut of this face gives 1.39 J/m²."]}, "run_times": {"this_property": ["The learned potential PET-OMat, first guess at the structure, which DFT may not use (24 atoms): 10 s on 4 vCPUs (AMD EPYC).", "The learned potential PET-OMat, screening and relaxations of candidate slabs, 3 runs (at most 128 atoms): from 1.8 min (1 face) to 11 min (15 faces) on 16 vCPUs (AMD EPYC), summing to 15 min.", "r²SCAN relaxation in a fixed cell, 13 runs (cell with vacuum): from 15 s (24 atoms, 16 k-points, 6 steps) to 4.2 min (120 atoms, 20 k-points, 7 steps) on 16 vCPUs, summing to 16 min.", "r²SCAN single point, 18 runs: from 11 s (24 atoms, 90 k-points) to 3.1 min (96 atoms, 49 k-points, cell with vacuum) on 16 vCPUs, summing to 17 min.", "r²SCAN single point (24 atoms, 16 k-points, cell with vacuum): 26 s on 4 vCPUs (Intel Xeon).", "r²SCAN single point with band energies, 4 runs: from 10 s (24 atoms, 60 k-points, bands at 1 k-point) to 4.6 min (120 atoms, 35 k-points, bands at 17 k-points, cell with vacuum) on 16 vCPUs, summing to 9.1 min.", "r²SCAN single point with band energies (24 atoms, 36 k-points, bands at 1 k-point): 12 s on 4 vCPUs (AMD EPYC).", "HSE06 single point with band energies (24 atoms, 36 k-points, bands at 6 k-points): 35 s on 32 vCPUs (AMD EPYC).", "HSE06 single point, 5 runs (cell with vacuum): from 69 s (24 atoms, 16 k-points) to 3.5 min (72 atoms, 6 k-points) on 16 vCPUs, summing to 10 min.", "Together these used 18 vCPU-hours.", "These runs were for 5 cuts of its faces together."]}}